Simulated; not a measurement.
{"formula": "MnFe2O4", "space_group": "Fd-3m", "property": "relaxed structure and ground state", "method": {"name": "r²SCAN+U (U = 1.7 eV on Mn and 2.5 eV on Fe)", "program": "dft", "in_general": "The crystal is relaxed with density functional theory in a plane-wave PAW code, using r²SCAN+U, with spin. That is r²SCAN, a meta-GGA functional, with Dudarev's U of 1.4 eV on Ti, 1 eV on V, 1 eV on Cr, 1.7 eV on Mn, 2.5 eV on Fe, 2.3 eV on Co, 2.4 eV on Ni, 2.7 eV on Mo and 3 eV on W. DFT starts from a learned potential's guess (PET-MAD or PET-OMat) where that lies near the starting structure, and from the starting structure too where the guess goes far. A few collinear magnetic orders are tried wherever a moment survives, and the relaxation keeps the starting symmetry unless such an order, or an order of the orbitals, lowers it. All this is at 0 K, for perfectly ordered crystals, without zero-point energy, spin–orbit coupling or long-range dispersion forces. Each U acts on the metal's d orbitals, made orthogonal to its neighbours' orbitals. Shinagawa et al. fitted the values to oxides' enthalpies and cathodes' voltages (2026, arXiv:2611.35542), and we refitted V's and Fe's to measured enthalpies, since theirs act on other orbitals and are too strong on these. With a U the d electrons can settle in several states. So where a magnetic ion's electrons have a choice of orbitals, or a magnet has little or no gap, the DFT code searches for the lowest state within the cell. Where its orbitals have less symmetry than the crystal, the atoms are free to follow. Bonding puts some charge into orbitals that are formally empty, most often under 0.4 of an electron for each orbital and spin, but up to about 0.75 in those that point at the anions around trivalent or tetravalent Mn or Ni. So a d shell's printed occupations add up to more than its ion's count, by about 0.3 for a divalent ion in an oxide, 1 for a trivalent one, 2 for a tetravalent one, and 2 to 4.5 where it is formally empty.", "caveats": ["The reference energies of O₂, F₂, Cl₂ and each metal with a U, and most values of U, were fitted to measured formation enthalpies, which may have included this crystal's.", "Iron's U was chosen here to suit measured enthalpies, one measured voltage and the measured band gap of Fe₂O₃.", "It is calculated as a normal spinel, with all the Mn on the tetrahedral sites. Real samples are partly inverted."]}, "structure": {"origin_choice": 2, "cell": {"a": 8.532}, "sites": [["Mn", "8a", 0.125, 0.125, 0.125], ["Fe", "16d", 0.5, 0.5, 0.5], ["O", "32e", 0.2613, 0.2613, 0.2613]], "relaxed_in": "r²SCAN+U (U = 1.7 eV on Mn and 2.5 eV on Fe)", "starting_structure": "a measured one from the Crystallography Open Database", "before_relaxation": {"space_group": "Fd-3m", "origin_choice": 2, "cell": {"a": 8.498}, "sites": [["Mn", "8a", 0.125, 0.125, 0.125], ["Fe", "16d", 0.5, 0.5, 0.5], ["O", "32e", 0.2639, 0.2639, 0.2639]]}}, "values": {"volume_Å3_per_atom": 11.09, "density_g_per_cm3": 4.93, "formation_energy_eV_per_atom": -1.826, "band_gap_eV": 1.03, "least_direct_gap_eV": 1.03, "magnetic_order": "ferrimagnetic", "net_spin_moment_μB_per_formula_unit": 5.0, "largest_atomic_spin_moment_μB": 3.99}, "measured": ["The calculation began from the structure of COD 1528316 (Antic et al., The Journal of Physical Chemistry B, 2004)."], "notes_on_the_results": {"notes": ["Relaxed MnFe₂O₄: space group Fd-3m, 14 atoms in the primitive cell, 11.09 Å³ per atom, 4.93 g/cm³", "Neighbours: Mn has 4 O at 2.01 Å [MnO₄ tetrahedron]. Fe has 6 O at 2.04 Å [FeO₆ octahedron, angles 84 to 96°]. O has 1 Mn at 2.01 Å and 3 Fe at 2.04 Å. The shortest Fe–Fe distance is 3.02 Å, Mn–Fe 3.54 Å and Mn–Mn 3.69 Å.", "Formation energy: −1.826 eV per atom, from Mn's fitted energy, Fe's fitted energy and O₂'s fitted energy.", "Magnetism: ferrimagnetic, with a net moment of 5.00 μB per formula unit (μ₀M = 0.750 T). Spins are parallel out to 3.02 Å, and opposed in all of the Fe–Mn pairs at 3.54 Å and in none of the Mn–Mn pairs at 3.69 Å. The moments within atomic spheres, whose radii are about 0.4 of each atom's shortest bond and so grow with it, are Mn −3.93, Fe 3.99, O 0.26 μB.", "This is the lowest state found from ten collinear starts. On the structure relaxed from parallel spins, rougher runs with fewer k-points give the states these energies in meV per Mn or Fe atom, by the share of pairs that are opposed: this order (none of Fe–Fe at 3.04 Å, all of Fe–Mn at 3.57 Å and none of Mn–Mn at 3.73 Å), −151; half of Fe–Fe at 3.04 Å, 3/4 of Fe–Mn at 3.57 Å and none of Mn–Mn at 3.73 Å, −113; 2/3 of Fe–Fe at 3.04 Å, half of Fe–Mn at 3.57 Å and half of Mn–Mn at 3.73 Å, −85; parallel, 0. With each relaxed and with the full k-points, this state lies 170 meV per Mn or Fe atom below parallel spins. The list leaves out further states, from −82 up.", "Occupations of the d shells' natural orbitals, out of 1 for each spin, with U = 2.5 eV on Fe and 1.7 eV on Mn: Mn, majority 0.99 × 2, 0.97 × 3 and minority 0.08 × 3, 0.04 × 2; Fe, majority 1.00 × 3, 0.99 × 2 and minority 0.28 × 2, 0.10, 0.08 × 2.", "Band gap (r²SCAN+U): 1.03 eV, direct, at Γ. Both edges belong to the minority spin."]}, "run_times": {"this_calculation": ["r²SCAN+U single point, 13 runs (spin-polarised): from 10 s (14 atoms, 4×4×4 k-mesh, light settings) to 27 s (28 atoms, 32 k-points, light settings) on 4 vCPUs, summing to 3.4 min.", "r²SCAN+U single point (28 atoms, 32 k-points, spin-polarised, light settings): 59 s on 16 vCPUs (Intel Xeon).", "r²SCAN+U relaxation (14 atoms, 5×5×5 k-mesh, spin-polarised, 4 steps): 23 s on 16 vCPUs (Intel Xeon).", "r²SCAN+U relaxation (14 atoms, 4×4×4 k-mesh, spin-polarised, 5 steps): 50 s on 4 vCPUs (Intel Xeon).", "r²SCAN+U single point with band energies, 2 runs (14 atoms, 6×6×6 k-mesh, spin-polarised): 18 s (bands at 2 k-points) and 20 s (bands at 32 k-points) on 4 vCPUs.", "Together these used 41 vCPU-minutes."]}}